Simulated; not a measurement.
{"formula": "BaYMn2O5", "space_group": "P4/nmm", "property": "altermagnetism and spin splitting", "method": {"name": "r²SCAN+U (U = 1.7 eV on Mn)", "program": "dft", "known_error": "Its classing of a given order agreed with a second analysis for all 137 antiferromagnets in our tests, so it is as sure as the calculated order and structure."}, "notes": ["These values belong to the calculated collinear order, which may well not be the real one, and another order would have others.", "The remaining notes are on the crystal's structure and ground state.", "r²SCAN+U can choose the wrong magnetic order, or give one to a crystal that really has none."], "caution": "The crystal's structure or ground state is in some doubt; see the notes after the results.", "structure": {"origin_choice": 2, "cell": {"a": 5.564, "c": 7.611}, "sites": [["Ba", "2a", 0.75, 0.25, 0], ["Y", "2b", 0.75, 0.25, 0.5], ["Mn", "2c", 0.25, 0.25, 0.2604], ["Mn", "2c", 0.25, 0.25, 0.7253], ["O", "2c", 0.25, 0.25, 0.9952], ["O", "8j", 0.0063, 0.0063, 0.6841]], "relaxed_in": "r²SCAN+U (U = 1.7 eV on Mn)", "starting_structure": "a measured one from the Crystallography Open Database"}, "values": {"is_altermagnet": false, "largest_spin_moment_within_a_sphere_μB": 3.88}, "measured": ["Measured: ordered moment 3.91 μB (for Mn, powder neutron diffraction).", "Measured: ordered moment 2.91 μB (for Mn, powder neutron diffraction)."], "ground_state": {"method": "r²SCAN+U", "program": "dft", "energy_above_hull_meV_per_atom": 0, "magnetic_order": "antiferromagnetic", "kind_of_order_is_decided_in_this_method": false}, "notes_on_the_results": {"notes": ["In the calculated order, spins are opposed in all of the Mn1–Mn2 pairs at 3.54 Å and in none at 3.94 Å. An element's sites are numbered as they come in the structure. The real crystal's pattern can be another.", "It isn't an altermagnet, since an inversion takes one spin's atoms to the other's, which makes the two spins' bands the same at every k-point. None of the orders that were searched is one.", "The remaining notes are on the crystal's structure and ground state.", "The Mn ions lie on a symmetry axis and, by a rough count from the net moment, may have their d level partly filled, and no run started from a Jahn–Teller distortion that alternates from ion to ion. So r²SCAN+U could have missed a gap that needs such a distortion, or an order of the orbitals or charges.", "The crystal comes out as a metal with its U, which suits insulators: a U favours moments, and an order of charges or orbitals that would open a gap can be missed."]}}